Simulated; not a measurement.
{"material": "amorphous In₅₃Zn₂₈Ga₁₉ oxide", "family": "amorphous oxide semiconductors", "design": {"base": "In", "second": "Zn", "second_percent": 28, "third": "Ga", "third_percent": 19, "fourth": null, "fourth_percent": 0}, "nominal_atomic_percent": {"Ga": 8.05, "In": 22.46, "O": 57.63, "Zn": 11.86}, "method": "The learned potential PET-MAD-S 1.6 cooled 6 melts of about 98 atoms (starting temperature 3000 to 3600 K) at 67 to 78 K/ps, with its pressure corrected to DFT's, to 45% of their starting temperature, and then to 300 K in a few ps. r²SCAN+rVV10 then relaxed each glass's atoms and volume at 0 K. Springs kept the hot anions from pairing. So fast a quench leaves more disorder than a real glass has, and the composition may really crystallise or unmix. VASP then calculated the cells in r²SCAN+rVV10 at one k-point, without spin. A cell counts as relaxed if no force is over 0.15 eV/Å. A learned potential proposes how the ions follow a strain or a field, and directions in which it slides are pinned. That can leave one cell's modulus a fifth too high. The moduli are Voigt's averages, an upper bound. Neighbours are counted within 1.32 times the cation's usual distance to its three nearest anions, and their means are over the cations. The mean bond length averages each kind of bond's median. The formation energy is from the elements' crystals and molecules, whose runs had their own cutoff and k-meshes, with no correction. The electrons' responses are plain r²SCAN's. ε∞ is from our DFT code, by perturbation theory on a 3×3×3 mesh, with the cells as VASP had relaxed them. The ions' part of κ is VASP's, with Born charges from a finite field at one k-point. The spectrum is VASP's, of independent electrons on a 3×3×3 mesh, with the empty bands raised by HSE06's shift. Tauc's line is fitted where α is 30,000 to 200,000 per cm, and no gap is given where it ends well below the cells' lowest transitions. The index is at 633 nm, from our DFT code's ε∞, with that spectrum's dispersion.", "check_against_measurements": {"summary": "Against measurements on dense films and bulk glasses of oxides and oxynitrides, this method's mean error, and its root-mean-square error in a change, were: density 1% low and 5% (45 cases); Young's modulus 18% low and 21% (29 cases); index 1% high and 3% (34 cases); dielectric constant κ 3% low and 37% (76 cases); Tauc gap 13% low and 23% (31 cases, and 1 with no value). Over amorphous materials of all sorts, they were 1% high and 2% for 50 bond lengths, and 1% high and 13% for 53 coordination numbers. No formation energy or thermal conductivity was compared. Those cases had ε∞ from VASP's finite field at one k-point, so the index and κ with our DFT code's ε∞ haven't been compared with measurements.", "properties": {"density": {"bar": "met", "least_change_taken_as_resolved": "12%"}, "Young's modulus": {"bar": "missed, with an error in a change of 21% (23% among films), against a bar of 11% and 64% for predicting no change", "least_change_taken_as_resolved": "26%"}, "refractive index": {"bar": "missed, with an error in a change of 4.1% among films, against a bar of 3.5% and 19% for predicting no change", "least_change_taken_as_resolved": "7%"}, "dielectric constant κ": {"bar": "missed, with an error in a change of 37% (45% among films), against a bar of 15% and 90% for predicting no change", "least_change_taken_as_resolved": "57%"}, "mean bond length": {"bar": "missed, with an error in a change of 2.7% among films, against a bar of 2% and 22% for predicting no change", "least_change_taken_as_resolved": "4%"}, "mean coordination number": {"bar": "missed, with an error in a change of 13% (15% among films), against a bar of 10% and 69% for predicting no change", "least_change_taken_as_resolved": "17%"}}}, "density_g_per_cm3": {"mean": 6.245, "standard_error": 0.058, "cells": 6}, "youngs_modulus_gpa": {"mean": 101.121, "standard_error": 3.07, "cells": 6}, "refractive_index": {"mean": 2.133, "standard_error": 0.011, "cells": 4}, "static_dielectric_constant": {"mean": 15.408, "standard_error": 1.165, "cells": 4}, "mean_coordination": {"mean": 4.992, "standard_error": 0.058, "cells": 6}, "mean_bond_length_angstrom": {"mean": 2.068, "standard_error": 0.005, "cells": 6}, "formation_energy_ev_per_atom": {"mean": -1.757, "standard_error": 0.004, "cells": 6}, "reuss_lower_bound_on_youngs_modulus_gpa": 93.003, "neighbours": {"Ga": {"O": {"number": 4.458, "median_distance_angstrom": 1.881}}, "In": {"O": {"number": 5.485, "median_distance_angstrom": 2.15}}, "O": {"Ga": {"number": 0.629, "median_distance_angstrom": 1.881}, "In": {"number": 2.129, "median_distance_angstrom": 2.15}, "Zn": {"number": 0.912, "median_distance_angstrom": 2.007}}, "Zn": {"O": {"number": 4.429, "median_distance_angstrom": 2.007}}}, "notes_on_the_results": {"remarks": ["HSE06's highest filled and lowest empty levels at Γ, which may be a defect's, lie 2.21, 2.43, 2.21, 2.03 eV apart in the cells. It puts the six levels on each side of the gap 1.18 eV further apart, on average, than r²SCAN does.", "No Tauc gap is given, since the fitted line ends below the cells' lowest transitions.", "The cells' own indices are 2.156, 2.108, 2.122, 2.144, and those cells' mean density is 6.178 g/cm³."]}, "run_times": ["r²SCAN response to a field in our DFT code, 4 runs (97 to 99 atoms): 27 to 30 s each on one H100."]}